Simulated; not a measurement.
{"formula": "BaLaAuSeS2", "space_group": "Cmcm", "property": "point defect", "of": {"defect": "Ba vacancy"}, "method": {"name": "r²SCAN+rVV10 supercell at one k-point, searched from several starting structures in PBEsol, corrected for its size, and set against HSE06's band edges", "program": "VASP 6.6.1, with our DFT code for the band edges and the permittivity, and pydefect 0.10.1 for the correction", "known_error": "This sort of defect wasn't checked systematically, but donors' levels deeper than 0.1 eV were 0.4 eV from measured ones on average, and anion vacancies' 0.6 eV, and localised holes were up to 0.8 eV too deep; formation energies were 0.5 eV off for Schottky and Frenkel pairs, nearly all in halides, and a like calculation of neutral oxygen vacancies was 0.8 eV off."}, "notes": ["Charges from +2 to −2 were calculated, in a supercell of 60 atoms whose images lie 10.9 Å apart. There, at one mean-value k-point, away from Γ, VASP relaxed 27 defect structures with PBEsol, and then, with r²SCAN+rVV10, the best at each charge that the defect held. A relaxation stops, often at its first step in the second functional, once it is predicted to gain under 4 meV more in the first or 8 meV in the second, and that gain is counted. One that runs out of steps may have up to 50 meV left. The size correction (after Kumagai and Oba) uses a static permittivity of 12.2 to 19.1 by axis.", "The remaining notes are on the crystal's structure and ground state.", "The gap in r²SCAN+rVV10 is typically 20 to 30% too narrow, by our tests."], "caution": "Some of these results are doubtful; see the notes after them.", "values": {"host_band_gap_eV": 2.43, "stable_charges": null, "transition_levels": [{"charges": "0/-1", "above_valence_band_eV": null, "below_conduction_band_eV": null}, {"charges": "-1/-2", "above_valence_band_eV": 0.39, "below_conduction_band_eV": 2.04}], "formation_energy_with_fermi_level_at_valence_band_top_eV": {"+2": 2.34, "0": null, "-1": 2.5, "-2": 2.89}, "formation_energy_with_fermi_level_in_mid_gap_eV": 0.46, "growth_for_these_energies": {"favours_the_defect": "most", "chemical_potentials_from_elements_at_0_K_eV": {"Ba": -4.57}, "in_equilibrium_with": ["the phases into which the crystal would decompose, in its place", "elemental Au", "solid BaSe from the Materials Project", "solid LaS₂ from the Materials Project", "solid BaAu₂S₂", "solid LaSeS from the Materials Project"]}, "opposite_growth": {"chemical_potentials_from_elements_at_0_K_eV": {"Ba": -4.57}, "in_equilibrium_with": ["the phases into which the crystal would decompose, in its place", "solid LaS₂ from the Materials Project", "solid BaLa₂S₄ from the Materials Project"], "adds_to_formation_energy_eV": 0.01}, "unpaired_electrons": {"-1": 1, "-2": 0}}, "structure": {"cell": {"a": 4.231, "b": 13.939, "c": 10.941}, "sites": [["Ba", "4c", 0, 0.2414, 0.25], ["La", "4a", 0, 0, 0], ["Au", "4c", 0, 0.5334, 0.25], ["Se", "4c", 0, 0.9139, 0.25], ["S", "8f", 0, 0.3636, 0.5637]], "relaxed_in": "r²SCAN+rVV10", "starting_structure": "a calculated one from the Open Quantum Materials Database"}, "ground_state": {"method": "r²SCAN+rVV10", "program": "our DFT code", "energy_above_hull_meV_per_atom": 44, "magnetic_order": "none"}, "notes_on_the_results": {"notes": ["Aligned by the mean electrostatic potential, HSE06's valence-band top lies 0.32 eV below r²SCAN+rVV10's, and its conduction-band bottom 0.15 eV above r²SCAN+rVV10's, whose gap is 1.95 eV with the supercell's settings. These values leave out spin–orbit coupling, which narrows the ground state's gap by 0.02 eV. Unless it is said below, a deep level stays put while those edges move, so its depth changes by that edge's shift.", "At the level (−1/−2) the hole is localised on and around one Au (one with 2 S and 2 Se neighbours), though it is at the point of spreading. Its energy is taken from the orbital that it empties, in the distorted cell with that orbital filled, since r²SCAN would spread it out, and moves with the valence-band top from r²SCAN to HSE06. In our tests holes that spread this far over their neighbours came out 0.2 to 0.3 eV too deep in a cell of the usual size.", "At a charge of −2, its 2 nearest Se (at first 3.20 Å away) move about 0.1 Å inwards, its 6 nearest S (at first 3.28 to 3.83 Å away) move about 0.1 Å outwards, and its 2 nearest Au (at first 3.59 Å away) move about 0.05 Å inwards. At a charge of +2, one Se atom nearby moves 2.6 Å towards the site, and then has 1 S at 2.27 Å and 1 Se at 2.46 Å. At a charge of −1 the defect has the localised hole. 29% of its orbital is on one Au, with 30% in all on two S nearby. The Au's 2 bonds to S, of 2.46 Å, shorten by 0.02 Å, and its 2 bonds to Se, of 2.70 Å, shorten by 0.08 Å.", "These energies put the crystal 44 meV per atom above its competing phases of other formulas, so it is taken as level with them, which narrows the chemical potentials' range or fixes them.", "The following capture's numbers are only for information, and aren't settled, since the carrier is loosely trapped, and in GaN such a one's emission came out 0.8 eV too low. At a charge of −1 the defect can capture an electron from the conduction-band bottom, which frees 2.04 eV. The atoms then move, by 4.0 amu^½ Å in mass-weighted distance, and give 0.34 eV to phonons, so the emission peaks at 1.70 eV. Of that relaxation, 0.13 eV is the correction for the cell's size, mostly for the ions' polarisation beyond it. The motion and its forces are only those within the cell. By the forces that set off that motion, the phonons' mean energy is 23 meV, and so the Huang–Rhys factor is 15. That makes the band 0.21 eV wide at half its height in the cold, and 0.32 eV at 300 K. The two states' parabolas cross 2.1 eV up, which is the classical barrier to capture without light. Any error in HSE06's gap passes into these energies.", "At a charge of 0 or above, the vacancy's holes can bond the anions around it in many ways. So further starting structures brought those anions together, or moved one towards the empty site. The most promising new structures, if any, were also relaxed in r²SCAN+rVV10, and count where it finds them clearly lower. A still lower one isn't ruled out. Much of the conduction-band bottom lies on La, whose 4f levels r²SCAN+rVV10 misplaces, so the defect's levels are less sure than usual.", "These further numbers aren't settled. States at a charge of +1 and 0 aren't counted, since this method can't put a further, loosely held hole on the same footing as the trapped first one. If they are counted, then by r²SCAN+rVV10's own states, at +2, +1, 0 and −2, without the trapped one, (+2/0) lies 0.05 eV above the valence-band top, (0/−2) lies 0.22 eV above the valence-band top and the metastable (+2/+1) lies 0.34 eV above the valence-band top. A carrier in a wide orbital is counted from its band edge there, and moves with it from r²SCAN to HSE06. The energy of so spread a hole depends on the cell. At its one k-point, the perfect crystal's highest filled level lies 0.15 eV below the valence-band top.", "Whether a charge more positive than 0 is stable isn't known, since that turns on an energy that this method can't give.", "These numbers aren't settled, and are only for information. The charges that came out stable are +2, −1 and −2. With the Fermi level at the valence-band top, the formation energy came out at 2.46 eV or less at a charge of 0. A bound isn't a run's energy, but that of the next charge with a weakly bound carrier added. Counted from the valence-band top, the runs put the level (+2/−1) at 0.05 eV.", "With the Fermi level less than 0.99 eV below the conduction-band bottom its energy is below zero, so it would form until it had pushed the Fermi level back.", "Only the nearest neighbours are listed, so longer bonds may be left out. HSE06 often makes so wide a gap too narrow, by a few tenths of an eV or, in the widest, by over 2 eV, so levels may lie further from one edge or both than is given, and one just inside the true gap may be missed. The edges' error also passes into the formation energies of charged states, and of those with a shallow or localised carrier."]}, "run_times": {"this_property": ["Our DFT code, r²SCAN single point, 2 runs (12 atoms): 14 s (48 k-points) and 22 s (144 k-points) on 4 vCPUs (AMD EPYC).", "Our DFT code, r²SCAN single point with band energies (12 atoms, 48 k-points, bands at 52 k-points): 9 s on 16 vCPUs (AMD EPYC).", "Our DFT code, r²SCAN single point with band energies, 2 runs (12 atoms, 48 k-points, bands at 8 k-points): 10 to 19 s each on 4 vCPUs (AMD EPYC).", "Our DFT code, HSE06 single point with band energies (12 atoms, 48 k-points, bands at 2 k-points): 3.4 min on 16 vCPUs (AMD EPYC).", "Our DFT code, r²SCAN single point with band energies (12 atoms, 81 k-points, bands at 4 k-points): 12 s on 4 vCPUs (AMD EPYC).", "Our DFT code, r²SCAN DFPT Γ-point phonons, permittivity and Born charges with their ground state (12 atoms, 81 k-points, further k-points of its own for the field's response): 57 s on 16 vCPUs (AMD EPYC).", "pydefect, finite-size charge corrections, 24 runs: 2 to 6 s each on 4 vCPUs, summing to 63 s.", "Its runs, timed or not, include those on the perfect crystal, and any on an element, but not those behind its hull of competing phases."]}}